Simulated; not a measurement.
{"formula": "BaRhO3", "space_group": "P6_3/mmc", "property": "Bader charges", "method": {"name": "r²SCAN, with Bader's analysis of the density", "program": "our DFT code", "known_error": "In our tests on over 100 crystals, our DFT code's and VASP's mean charges of an element differed by 0.01 e in the median, and by about 0.3 e at most, in perchlorates, where our DFT code's match a calculation with all the electrons."}, "notes": ["Sites are numbered by element in the order of the structure's list, and are given only where an element's atoms differ by 0.05 e or more.", "A Bader charge is not an oxidation state: in a salt it's usually smaller, and in an alloy it also counts how the atoms share the space.", "Our own script averages the atoms' charges, and gives any maximum of the density on a bond between two like atoms of a non-metal or metalloid to those atoms.", "Electrons between the atoms, as in an electride, count as an atom's unless the density has a maximum there.", "The remaining notes are on the crystal's structure and ground state.", "A real form can lie above another if it is made at high pressure or temperature. DFT can also misrank two forms, as r²SCAN puts rutile above anatase, and hcp Co above bcc.", "Without a U, r²SCAN can turn an insulating oxide or halide with moments into a metal.", "r²SCAN can give a metal moments that are too large, or that the real one lacks, and can choose the wrong order."], "caution": "The crystal's structure or ground state is in some doubt; see the notes after the results.", "structure": {"cell": {"a": 5.747, "c": 9.636}, "sites": [["Ba", "2a", 0, 0, 0], ["Ba", "2c", "1/3", "2/3", 0.25], ["Rh", "4f", "1/3", "2/3", 0.6138], ["O", "6g", 0.5, 0, 0], ["O", "6h", 0.8177, 0.6354, 0.25]], "relaxed_in": "r²SCAN", "starting_structure": "a measured one from the Crystallography Open Database"}, "values": {"mean_charges_e": {"Ba": 1.63, "Rh": 1.57, "O": -1.07}, "charges_of_unlike_sites_e": {"O1": -1.12, "O2": -1.02}, "mean_basin_volumes_Å3": {"Ba": 22.2, "Rh": 10.5, "O": 12.1}}, "ground_state": {"method": "r²SCAN", "program": "our DFT code", "energy_above_hull_meV_per_atom": 15, "magnetic_order": "ferromagnetic"}, "notes_on_the_results": {"notes": ["The remaining notes are on the crystal's structure and ground state.", "The crystal lies 15 meV per atom above another structure of this formula, one from our own calculations in space group Pnma.", "The Rh ions lie on a symmetry axis and, by a rough count from the net moment, may have their d level partly filled. Uniform strains that split it led to no clearly lower state, but no run started from a Jahn–Teller distortion that alternates from ion to ion. So r²SCAN could have missed a gap that needs such a distortion, or an order of the orbitals or charges.", "The ground state leaves out spin–orbit coupling, which is strong on Rh, and can change or remove the moments, and with them the order and any gap."]}, "run_times": {"this_property": ["Our DFT code, r²SCAN single point with Bader charges (20 atoms, 500 k-points, spin-polarised): 24 s on 16 vCPUs (AMD EPYC)."]}}